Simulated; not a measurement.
{"formula": "CaTi2O4", "space_group": "Cmcm", "property": "barrier to an ion's migration", "of": {"ion": "Ca", "charge": 2, "mechanism": "interstitial", "path": "the easiest"}, "method": {"name": "a search for hops in the learned potential PET-OMat, which gave no path to be calculated in r²SCAN+U (U = 1.4 eV on Ti)", "program": "UPET 0.3.1 and ASE 3.30", "known_error": "For insulators' own interstitials we have compared only four barriers with measurements, and plain r²SCAN was 0.2 to 0.4 eV too low for F in three fluorites, and 0.06 for Ag in AgBr; none of those tests was on a magnet."}, "notes": ["Within one search, any second potential only recalculates the energies, with no atom moved, and its figures aren't given here.", "The remaining notes are on the crystal's structure and ground state.", "r²SCAN+U can choose the wrong magnetic order, or give one to a crystal that really has none.", "A U can give moments to a compound with one d electron that really has none, as it does the metal SrVO₃, and VO₂, whose ions really pair."], "caution": "The crystal's structure or ground state is in some doubt; see the notes after the results.", "structure": {"cell": {"a": 3.094, "b": 10.025, "c": 9.986}, "sites": [["Ca", "4c", 0, 0.1142, 0.25], ["Ti", "8f", 0, 0.368, 0.0678], ["O", "4a", 0, 0, 0], ["O", "4c", 0, 0.4408, 0.25], ["O", "8f", 0, 0.2722, 0.6072]], "relaxed_in": "r²SCAN+U (U = 1.4 eV on Ti)", "starting_structure": "a measured one from the Crystallography Open Database"}, "values": {"barrier_eV": null}, "ground_state": {"method": "r²SCAN+U", "program": "dft", "energy_above_hull_meV_per_atom": 0, "magnetic_order": "antiferromagnetic"}, "notes_on_the_results": {"notes": ["No barrier is given, since in the learned potential PET-OMat the extra Ca takes a site of Ti and pushes that atom out, which would then move on in its place.", "The search ran in the learned potential PET-OMat, in a supercell of 84 atoms that repeats every 9.2 Å, with the crystal's lattice held. The interstitial and its saddles were then relaxed again in a cell of 252 atoms (13.6 Å), whose energies are given. The potential has no notion of charge.", "The interstitial can rest in several forms. The lowest turned up only along one of the paths, and is at (0.50, 0.13, 0.56), with 6 O at 2.16 to 2.40 Å and 3 Ti at 2.65 to 3.03 Å (1 atom of Ti has moved 2.5 Å). Form A, which is 2.28 eV higher, is at (0.50, 0.37, 0.25), with 4 O at 2.04 to 2.10 Å, 2 more O at 2.66 Å and 4 Ti at 2.68 Å. Form B, which is 2.47 eV higher, is at (0.50, 0.12, 0.54), with 6 O at 2.14 to 2.39 Å and 2 Ti at 2.52 to 2.84 Å (1 atom of Ti has moved 2.3 Å). Form C, which is 2.89 eV higher, is a pair of Ca atoms 2.46 Å apart that share one Ca site.", "Energies are counted from the interstitial's lowest form. The interstitial's lowest hops are one from form B to form C, in which 2 atoms move together, by 2.78 and 1.48 Å, with its saddle at 2.89 eV; one from form A to form C, in which 2 atoms move together, by 1.49 and 1.48 Å, at 2.95 eV; one from form A to form C, in which 2 atoms move together, by 1.88 and 0.99 Å, at 3.31 eV; one from form A to form C, in which 2 atoms move together, by 3.43 and 1.48 Å, at 3.32 eV; one from form B to form B, of 2.45 Å, at 4.30 eV. Of 13 candidate hops, 7 were followed to a saddle.", "As the potential relaxes them, without DFT, the hops that it followed to a saddle cross the crystal along a at 2.89 eV, which fails a check and may be far off. That figure doesn't count as a value. Halfway along, and roughly relaxed by the potential in the smaller cell, one hop whose saddle wasn't reached lies at 2.52 eV. The search broke down there, so that is no result. Its band had its highest image at 45.05 eV when given up, which is no result either. Every barrier, place, length and energy here, but the perfect crystal's, comes from structures that the learned potential relaxed and DFT didn't.", "In hindsight, the atoms don't move in step in the hops whose moves are 2.78 and 1.48 Å; and 3.43 and 1.48 Å, though they're said to move together. At the top of each path, at least one of them has under a third of the fastest one's pace, for the length of its move.", "The remaining notes are on the crystal's structure and ground state.", "Only estimates put some other structures of this formula higher, so one may still be lower. They rest on stored DFT results in the DFT code's r²SCAN+U+rVV10, shifted by a fit to the scale of the DFT code's r²SCAN+U. Only the shift depends on structures that a learned potential relaxed.", "The lowest calculated mixture of competing phases rests on the fitted energy of Ti, with which that metal's compounds are usually off by 0.1 eV for each of its atoms, and seldom by over 0.3. Alloys and other metal-rich compounds of Ti are left out in r²SCAN+U, and one of them might lower the mixture."]}, "run_times": {"this_property": ["The learned potential PET-OMat, relaxations and nudged elastic bands for an interstitial's hops (85 atoms, at least 7 paths, minima and saddles relaxed again with 253 atoms): 34 min on 16 vCPUs (Intel Xeon)."]}}